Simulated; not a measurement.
{"formula": "MgI2", "space_group": "P-3m1", "property": "relaxed structure and ground state", "method": {"name": "rev-vdW-DF2", "program": "VASP 6.6.1", "in_general": "The crystal is relaxed with density functional theory in VASP, a plane-wave PAW code, using rev-vdW-DF2, a nonlocal van der Waals functional, with spin. DFT starts from a learned potential's guess (PET-MAD or PET-OMat) where that lies near the starting structure, and from the starting structure too where the guess goes far. A few collinear magnetic orders are tried wherever a moment survives, and the relaxation keeps the starting symmetry unless such an order lowers it. All this is at 0 K, for perfectly ordered crystals, without zero-point energy, spin–orbit coupling or a Hubbard U. VASP gives the energies, forces and stresses, and our own optimiser moves the atoms and the cell, with the stress corrected for the finite cutoff.", "caveats": ["Spin–orbit coupling, which is left out, may narrow this gap. In our tests on 207 iodides, pooled over methods from PBE and r²SCAN to hybrids and G₀W₀, it took 0.2 eV off the gap in the median, and up to 0.5."]}, "values": {"volume_Å3_per_atom": 34.27, "density_g_per_cm3": 4.49, "formation_energy_eV_per_atom": -1.086, "band_gap_eV": 3.39, "least_direct_gap_eV": 3.53, "magnetic_order": "none"}, "structure": {"cell": {"a": 4.163, "c": 6.849}, "sites": [["Mg", "1a", 0, 0, 0], ["I", "2d", "1/3", "2/3", 0.2451]], "relaxed_in": "rev-vdW-DF2", "starting_structure": "a measured one from the Crystallography Open Database", "before_relaxation": {"space_group": "P-3m1", "cell": {"a": 4.154, "c": 6.862}, "sites": [["Mg", "1a", 0, 0, 0], ["I", "2d", "1/3", "2/3", 0.2424]]}}, "measured": ["Measured at 150 K: a = 4.154 Å and c = 6.862 Å (Brogan et al., Acta Crystallographica C, 2003; COD 2013551). The relaxed volume is 0.2% larger. In the measured cell, the relaxed fractional coordinates put every atom within 0.02 Å of its measured place."], "notes_on_the_results": {"notes": ["Relaxed MgI₂: space group P-3m1, 3 atoms in the primitive cell, 34.27 Å³ per atom, 4.49 g/cm³", "Neighbours: Mg has 6 I at 2.93 Å [MgI₆ octahedron]. I has 3 Mg at 2.93 Å.", "The strongest bonds, judged by their lengths, form layers, and the shortest contact between those is I–I at 4.24 Å.", "Formation energy: −1.086 eV per atom, from hcp Mg (space group P6_3/mmc) and solid I₂ (space group Cmce).", "Magnetism: no moments survive from a start with parallel spins.", "Band gap (rev-vdW-DF2): 3.39 eV, indirect, from Γ to a point near k = (0, 0.47, 0.33). The least direct gap is 3.53 eV, at Γ. Spin–orbit coupling, which is left out, may narrow this gap. In our tests on 207 iodides, pooled over methods from PBE and r²SCAN to hybrids and G₀W₀, it took 0.2 eV off the gap in the median, and up to 0.5. Here k is in the reciprocal axes of the conventional cell."]}, "run_times": {"this_calculation": ["VASP, rev-vdW-DF2 single point (3 atoms, 75 k-points, spin-polarised, light settings): 20 s on 16 vCPUs (AMD EPYC).", "The learned potential PET-OMat, finite-difference Hessian to precondition DFT's relaxation, 2 runs (3 atoms): 8 to 9 s each on 4 vCPUs (AMD EPYC).", "VASP, rev-vdW-DF2 relaxation, 2 runs (3 atoms): 41 s (240 k-points, 3 steps) and 66 s (75 k-points, 5 steps) on 16 vCPUs (AMD EPYC).", "VASP, rev-vdW-DF2 single point with band energies (3 atoms, 144 k-points, bands at 102 k-points): 30 s on 16 vCPUs (AMD EPYC).", "Together these used 43 vCPU-minutes."]}}